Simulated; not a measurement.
{"formula": "BP", "space_group": "F-43m", "property": "relaxed structure and ground state", "method": {"name": "PBE0", "program": "dft", "in_general": "The crystal is relaxed with density functional theory in a plane-wave PAW code, using PBE0, a hybrid functional with a quarter of exact exchange, with spin. DFT starts from a learned potential's guess (PET-MAD or PET-OMat) where that lies near the starting structure, and from the starting structure too where the guess goes far. A few collinear magnetic orders are tried wherever a moment survives, and the relaxation keeps the starting symmetry unless such an order lowers it. All this is at 0 K, for perfectly ordered crystals, without zero-point energy, spin–orbit coupling, a Hubbard U or long-range dispersion forces. Here r²SCAN relaxes each crystal first and searches its magnetic orders. PBE0 then relaxes it again on a coarser k-mesh, and its energy is corrected to the usual mesh by the change that r²SCAN shows between the two. In HSE06, where we tested it, that leaves an error of about 2 meV per atom in an insulator, and up to 20 in a metal. Where both functionals give a crystal no moments and a gap of over 0.15 eV, and r²SCAN shows that the coarser mesh displaces its structure, that is corrected in the same way."}, "values": {"volume_Å3_per_atom": 11.57, "density_g_per_cm3": 3.0, "formation_energy_eV_per_atom": -0.495, "band_gap_eV": 2.63, "least_direct_gap_eV": 5.02, "magnetic_order": "none"}, "structure": {"cell": {"a": 4.524}, "sites": [["B", "4a", 0, 0, 0], ["P", "4c", 0.25, 0.25, 0.25]], "relaxed_in": "PBE0", "starting_structure": "a measured one from the Crystallography Open Database", "before_relaxation": {"space_group": "F-43m", "cell": {"a": 4.55}, "sites": [["B", "4a", 0, 0, 0], ["P", "4c", 0.25, 0.25, 0.25]]}}, "measured": ["Measured at an unlisted temperature: a = 4.538 Å (Wyckoff, Crystal Structures, volume 1, 1963; COD 9008835). The relaxed volume is 0.9% smaller.", "The calculation began from the structure of COD 1541726 (Nature (London) 179, 1075, 1957)."], "notes_on_the_results": {"notes": ["Relaxed BP: space group F-43m, 2 atoms in the primitive cell, 11.57 Å³ per atom, 3.00 g/cm³", "Neighbours: B has 4 P at 1.96 Å. P has 4 B at 1.96 Å.", "Formation energy: −0.495 eV per atom, from α-rhombohedral B (space group R-3m) and black P (space group Cmce; measured enthalpies start from red P or else from white P, which lies higher).", "Magnetism: no moments.", "r²SCAN had relaxed the crystal to 11.67 Å³ per atom.", "Band gap (PBE0): 2.63 eV, indirect, from Γ to a point near k = (0.83, 0, 0). The least direct gap is 5.02 eV, at Γ. On this structure r²SCAN's gap is 1.40 eV, and its least direct gap is 3.61 eV. Here k is in the reciprocal axes of the conventional cell."]}, "run_times": {"this_calculation": ["r²SCAN single point, 4 runs (2 atoms): from 1 s (12×12×12 k-mesh) to 2 s (7×7×7 k-mesh, spin-polarised) on 4 vCPUs (Intel Xeon), summing to 5 s.", "r²SCAN relaxation (2 atoms, 7×7×7 k-mesh, 4 steps): 2 s on 4 vCPUs (Intel Xeon 6975P-C).", "PBE0 relaxation (2 atoms, 6×6×6 k-mesh, 4 steps): 5 s on 16 vCPUs (Intel Xeon).", "r²SCAN single point with band energies, 2 runs (2 atoms, 7×7×7 k-mesh): 1 s (bands at 97 k-points) and 1 s (bands at 13 k-points) on 4 vCPUs (Intel Xeon).", "PBE0 single point with band energies (2 atoms, 9×9×9 k-mesh, bands at 2 k-points): 13 s on 16 vCPUs (Intel Xeon).", "Together these used 5.4 vCPU-minutes."]}}